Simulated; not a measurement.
{"formula": "Ti3MoIn2", "space_group": "Cmmm", "property": "electric field gradients and quadrupole couplings", "method": {"name": "r²SCAN", "program": "dft", "known_error": "In our tests on 74 crystals, 83 quadrupole couplings of various elements lay typically 10% from the measured ones, and within 25% four times in five, though small ones can be far off."}, "notes": ["The gradients are for atoms at rest. Vzz is the tensor's principal value of largest size. A coupling is the size of eQVzz/h, for the isotope's tabulated quadrupole moment Q (Stone, IAEA, INDC(NDS)-0833, 2021). A site's number counts its element's sites in the structure's order.", "Spin–orbit coupling is left out, which can move the gradients at and beside In. In our tests it moved some heavy elements' by next to nothing, and Bi's in Bi₂Se₃ by over half."], "caution": "Some of these results are doubtful; see the notes after them.", "values": {"sites": {"Ti1": {"Vzz_1e21_V_per_m2": 2.96, "asymmetry": 0.33, "isotope": "49Ti", "quadrupole_coupling_size_MHz": 17.7, "highest_NQR_line_MHz": 3.75}, "Ti2": {"Vzz_1e21_V_per_m2": -1.81, "asymmetry": 0.22, "isotope": "49Ti", "quadrupole_coupling_size_MHz": 10.8, "highest_NQR_line_MHz": 2.31}, "Mo": {"Vzz_1e21_V_per_m2": 4.58, "asymmetry": 0.67, "isotope": "95Mo", "quadrupole_coupling_size_MHz": 2.44, "highest_NQR_line_MHz": 0.681}, "In1": {"Vzz_1e21_V_per_m2": 9.67, "asymmetry": 0.0, "Vzz_axis": "along c", "isotope": "115In", "quadrupole_coupling_size_MHz": 181, "highest_NQR_line_MHz": 30.1}, "In2": {"Vzz_1e21_V_per_m2": -5.0, "asymmetry": 0.86, "Vzz_axis": "along a", "isotope": "115In", "quadrupole_coupling_size_MHz": 93.3, "highest_NQR_line_MHz": 14.6}, "In3": {"Vzz_1e21_V_per_m2": -6.51, "asymmetry": 0.97, "isotope": "115In", "quadrupole_coupling_size_MHz": 121, "highest_NQR_line_MHz": 18.6}}}, "structure": {"cell": {"a": 4.662, "b": 13.908, "c": 6.584}, "sites": [["Ti", "4k", 0, 0, 0.2401], ["Ti", "8n", 0, 0.3246, 0.223], ["Mo", "4i", 0, 0.1634, 0], ["In", "2b", 0.5, 0, 0], ["In", "2c", 0.5, 0, 0.5], ["In", "4j", 0, 0.1646, 0.5]], "relaxed_in": "r²SCAN", "starting_structure": "a calculated one from the Alexandria database"}, "ground_state": {"method": "r²SCAN", "program": "dft", "energy_above_hull_meV_per_atom": 20, "magnetic_order": "none"}, "notes_on_the_results": {"notes": ["By Löwdin's projections, In1's p orbital along the axis of Vzz holds 0.79 electrons, and the two across it 0.95 each on average; In2's p orbital along the axis of Vzz holds 0.87 electrons, and the two across it 0.83 each on average; In3's p orbital along the axis of Vzz holds 0.97 electrons, and the two across it 0.83 each on average. These counts move charge from anions to cations, so they compare only between sites with like neighbours, and to about 0.03 electron. In our tests an imbalance of under 0.2 electron followed the gradient poorly.", "At Ti1, Ti2 and Mo, a coarser mesh of k-points may change the gradient by up to a quarter, or by 0.04 × 10²¹ V/m² where it is small.", "Where the asymmetry is near 1, Vzz's sign and axis say little."]}, "run_times": {"this_property": ["r²SCAN single point with electric field gradients, 2 runs (12 atoms): 11 s (432 k-points) and 23 s (900 k-points) on 16 vCPUs (AMD EPYC).", "r²SCAN single point (12 atoms, 432 k-points): 15 s on 16 vCPUs (AMD EPYC).", "Together these used 13 vCPU-minutes."]}}